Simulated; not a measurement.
{"property": "adsorption energy", "adsorbate": "PCl3", "adsorbate_name": "phosphorus trichloride", "adsorbate_formula": "Cl3P", "surface": "bare RuAl(110)", "series": ["Adsorption of the compounds MCl3 on bare RuAl(110), changing the central atom M", "Adsorption of PCl3 on bare silicides and aluminides, changing the compound"], "definition": "The energy of the slab with one adsorbate, less those of the relaxed clean slab and the free adsorbate, so that a negative one means binding. It has no zero-point, thermal or spin–orbit term.", "method": "Plane-wave PAW DFT, with a dipole correction and Gaussian smearing of 0.2 eV, extrapolated to none. r²SCAN+rVV10 relaxed the slabs at a cutoff of 570 eV with a shifted 2×2 mesh, and their energies are single points with a Γ-centred 3×3 mesh. rev-vdW-DF2 and vdW-DF2 each relaxed the lowest structure and its references again, with no search of its own (so a looser form may be lower in it) and with the slab scaled to its own lattice, at 510 eV (570 for vdW-DF2). The free adsorbate is in a box, at Γ with 0.01 eV of smearing. The DFT code's cutoffs are the middle of a smooth edge, and its single points have its search for lower electronic states. The slab's runs have no spin, though r²SCAN+rVV10 would lower the clean one's free energy at this smearing by 0.04 eV by making it magnetic, which is probably an artefact.", "slab": "The slab was cut from the bulk crystal, with 4 atomic layers. The lowest 2 are held at the bulk's places. Its cell has 32 Ru and 32 Al, and one adsorbate on one side, which is 1.00 per nm².", "search": "The learned potential PET-MAD with D3 and another learned potential proposed poses from 208 starts and 48 further moves. DFT took a few steps in 12 trials, and went on to relax 4. The search was for the whole molecule, and didn't look for its reactions, whose products may lie much lower. Starts were put in contact, so a barrier may lie between the gas and a structure here.", "known_errors": "Against 16 measured energies of NH₃ and small organic molecules on Cu, Ag, Au and Pt, r²SCAN+rVV10 failed our check. It missed them by 0.22 eV on average (31% of their mean), always binding too strongly, and changes between like cases by 0.22 eV (42%). The other methods' errors in the energies were 11% in rev-vdW-DF2, 34% in vdW-DF2 and 55% in RPBE (4 cases). None of those adsorbates had Cl or P. Against the RPA on its own structures, on Cu, Ru, Mo and TiN, r²SCAN+rVV10 bound molecules more strongly by 0.42 eV on average (44%, in 38 cases), and atoms and radicals by 0.45 eV (12%, in 17). rev-vdW-DF2 did so by 21% and 13%. In 70 random cases, two searches that were at least as thorough as this one differed by over 0.05 eV in five (by up to 1.2 eV, or about 50%), and in a sixth only one of them found a minimum with the molecule whole. So a lower structure is missed in a few per cent or more. In 25 cases, 1.3 to 2 times the area moved the energy by 0.02 eV on average (1%), and 0.19 at most. On ten metallic faces two more held layers moved CO's and O's energies by 0.06 eV on average (2%), and by 0.13 at most.", "adsorption_energy_eV": {"r²SCAN+rVV10": -2.7, "rev-vdW-DF2": -2.44, "vdW-DF2": null}, "why_null": {"vdW-DF2": "It didn't keep this form in that functional. It is split into P (bonded to the surface's Ru), Cl (bonded to the surface's Ru) and 2 × Cl (bonded to the surface's Al and Ru). Within the adsorbate 3 P–Cl bonds opened."}, "agreement": "The 2 functionals agree on the sign. They span 0.26 eV, or 10% of r²SCAN+rVV10's value.", "lower_product_from_another_start": {"about": "So in r²SCAN+rVV10 the whole adsorbate is at best metastable. The barrier to this wasn't calculated and may be high, and other products may lie lower.", "binding": "It is split into P (bonded to the surface's Al and Ru) and 3 × Cl (bonded to the surface's Al and Ru). Within the adsorbate 3 P–Cl bonds opened.", "energy_from_the_same_zero_eV": {"r²SCAN+rVV10": -6.5, "rev-vdW-DF2": -5.79, "vdW-DF2": -4.47}}, "log10_of_the_desorption_rate_per_s": {"about": "Only an estimate, which takes the binding energy for the barrier. Its prefactor of 1e16 per second is assumed, and could be off by two or three powers of ten. Each 0.1 eV of error in the energy is about another, and r²SCAN+rVV10 mostly binds too strongly, so the true rate is probably higher, and may lie outside the range. A reaction may come first.", "150 °C": {"r²SCAN+rVV10": -16, "range_over_the_functionals": [-16, -13]}, "300 °C": {"r²SCAN+rVV10": -8, "range_over_the_functionals": [-8, -5]}}, "in_r²SCAN+rVV10": {"geometry": {"about": "A bond here is a distance within 0.4 Å of the sum of two covalent radii, or 0.3 Å with H.", "binding": "Its P is bonded to 1 Ru of the surface; 1 of its Cl is bonded to 1 Ru of the surface.", "bonds_to_the_surface": {"adsorbate P (which had bonds to 3 Cl) to surface Ru": {"ang": [2.14], "bond_index_ICOBI": [0.84]}, "adsorbate Cl (which had bonds to 1 P) to surface Ru": {"ang": [2.46], "bond_index_ICOBI": [0.28]}}, "height_of_its_lowest_P_over_the_outermost_Al_and_Ru_ang": 2.22, "its_most_changed_bonds_free_and_adsorbed_ang": {"P–Cl": [[2.056, 2.247], [2.055, 2.073], [2.055, 2.071]]}, "angles_free_and_adsorbed_deg": {"at its bonded P": [[100.6, 100.6, 100.7], [96.1, 96.1, 97.6]]}, "largest_move_in_the_slab_but_for_H_ang": {"Ru": 0.12}, "shortest_distance_to_its_periodic_images_ang": 7.68}, "parts_of_the_energy_eV": {"straining_the_slab": 0.11, "straining_the_adsorbate": 0.26, "joining_the_two_in_those_shapes": -3.07}, "rVV10's_term_within_the_whole_eV": -0.44, "bader_charges_e": {"net_on_the_adsorbate's_atoms": -0.27, "at_its_closest_bonds_before_and_after": {"adsorbate P (which had bonds to 3 Cl)": [1.64, 1.29], "adsorbate Cl (which had bonds to 1 P)": [-0.55, -0.47], "surface Ru": [-1.84, -1.79]}}, "dipole_of_the_free_adsorbate_debye": 0.48, "work_function_clean_and_covered_eV": [4.82, 4.96], "d_band_centre_of_the_clean_site_from_the_fermi_level_eV": {"Ru": -0.92}, "vibrations": {"about": "Harmonic and unscaled. The slab is fixed but for atoms bonded to the adsorbate (unless 6.5 or more times as heavy as their partner), so some modes are partly the slab's. The zero-point change is with all of it fixed. The adsorbed list has only modes with over 12% of their kinetic energy on the adsorbate. Modes against the surface are rough, and those under 100 cm⁻¹ aren't listed.", "free_per_cm": [505, 486, 486, 255, 183, 183], "adsorbed_per_cm": [519, 437, 315, 274, 218, 199, 195, 185, 178, 162, 155, 125, 113, 101], "change_of_zero_point_energy_on_adsorption_eV": 0.02}, "structure": {"about": "In Å, from the slab's nearest atom, with z along the outward normal.", "cell_ang": [[11.907, 0.0, 0.0], [-5.954, 8.42, 0.0], [0.0, 0.0, 27.0]], "adsorbate": ["P 0.39 -0.01 2.11", "Cl -0.02 -1.58 3.40", "Cl -0.02 1.54 3.42", "Cl 2.61 -0.02 2.42"], "nearest_atoms_of_the_slab": ["Ru 0.00 0.00 0.00", "Ru 2.97 0.00 -0.01", "Al 1.47 -2.12 -0.16", "Al 1.47 2.12 -0.15", "Al -1.49 -2.11 -0.12", "Al -1.50 2.10 -0.12", "Al 4.45 -2.10 -0.12", "Al 4.46 2.09 -0.13", "Ru -2.99 -0.01 -0.12", "Ru 5.96 -0.01 -0.15"]}}, "as_the_other_functionals_relaxed_it": {"rev-vdW-DF2": {"lattice_longer_by_percent": 0.5, "bond_from_its_P_to_Ru_ang": 2.16}}, "orbital_levels_from_the_vacuum_eV": {"about": "An empty level within 1.2 eV of the vacuum is left out.", "r²SCAN+rVV10": {"free_adsorbate": {"highest_filled": -7.31, "lowest_empty": -2.1}}}, "runs_below": "They are those on the slab with its adsorbate, and any that ran out of memory. The references' had like inputs, and are left out with their warnings. The first steps were stopped after six on purpose, which the DFT code can call a failure.", "run_times": ["relaxations with a learned potential, and not DFT (68 atoms): 27 s on one shared H100.", "search for poses with the learned potential PET-MAD-S 1.6.0 and D3 (68 atoms): 694 s on 16 vCPUs (AMD EPYC).", "r²SCAN+rVV10 first steps from several poses in the DFT code, 4 runs (68 atoms): 280 to 501 s each on 8 vCPUs (AMD EPYC, Intel Xeon).", "r²SCAN+rVV10 relaxation, 2 runs (68 atoms): 144 to 189 s each on 8 vCPUs (AMD EPYC, Intel Xeon).", "r²SCAN+rVV10 forces at displaced structures, for vibrations, in the DFT code (68 atoms): 1,146 s on 8 vCPUs (AMD EPYC).", "r²SCAN+rVV10 single point, 2 runs (68 atoms): 308 to 361 s each on 8 vCPUs (AMD EPYC).", "rev-vdW-DF2 relaxation, 2 runs (68 atoms): 92 to 187 s each on 8 vCPUs (Intel Xeon).", "rev-vdW-DF2 single point, 2 runs (68 atoms): 53 to 56 s each on 8 vCPUs (AMD EPYC).", "vdW-DF2 relaxation, 2 runs (68 atoms): 315 to 777 s each on 8 vCPUs (Intel Xeon).", "vdW-DF2 single point, 2 runs (68 atoms): 84 to 86 s each on 8 vCPUs (AMD EPYC)."]}